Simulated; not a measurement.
{"material": "amorphous SiO₂/largely crystalline HfO₂ with an oxide layer of 75% Al and 25% Po", "family": "dipole layers between amorphous silica and largely crystalline hafnia", "design": {"dopant": "Po", "codopant": "Al", "share": 75}, "added_cations_1e14_per_cm2": {"Al": 5.44, "Po": 1.81}, "method": "Learned potentials made this structure. NEP89 quenched the two films, and PET-MAD relaxed them, and then, with every mass set to 25 u, melted the middle of the stack at 5000 K, held it at 3200 K for 4.5 ps, cooled it to 1400 K in 9 ps and then to 100 K, and relaxed it. r²SCAN at 500 eV (PAW, Γ point, dipole correction) then relaxed it for up to 12 steps, towards 0.12 eV/Å. Atoms tagged 0 stayed where the potentials put them, and those tagged 2 moved as one body. The undoped stacks' and crystalline oxides' values were calculated beforehand in the DFT code, with the same PAW files. A threshold shift is the vacuum step of a blank, which is the same stack with a layer of HfO₂, less this stack's.", "check_against_measurements": "This method missed its check: for six elements, differences between mean shifts were 0.32 V off, where 0.25 was allowed and predicting no change gives 0.44. That supports a large change's direction, and not its size. The other quantities are unchecked. Measured with Al alone, in other stacks: +40 mV for each 10¹⁴/cm² (Suarez-Segovia et al., IEEE Electron Device Letters), and +0.12 V for 0.56 nm of its oxide (Zheng et al., IEEE Transactions on Electron Devices, 2022). No measured shift was compared for Po.", "limits": "There is no silicon channel, gate metal or fixed charge, and the layer was put at the interface by hand. The potentials have no explicit long-range electrostatics. PET-MAD's energies favour large dipoles more than r²SCAN's do, so it probably exaggerates differences between layers. The slab's free faces can set its gap. The melt's height is fixed by an assumed volume for each oxide, which the added thickness mostly repeats.", "note": "This is one small glass. Its step scatters from glass to glass by 0.6 to 1.2 V, depending on the layer, so only the mean of many is a prediction. A state's shares are as the DFT code divides it among the atoms, and another division would give other shares.", "zero_of_the_shifts": "The blank only adds HfO₂ to HfO₂, which should shift nothing, yet its vacuum step lies 0.26 ± 0.05 V from that of the stack with no layer, for an unknown cause. So the zero of these shifts is unsure by about that much, and those from the blank were mostly more negative than the measured ones.", "threshold_shift_of_all_cells_V": {"mean": -0.368, "standard_error": 0.079, "cells": 126, "mean_from_the_stack_with_no_layer": -0.106}, "r2SCAN": {"vacuum_step_hafnia_less_silica_eV": -0.166, "slab_gap_eV": 2.224, "highest_filled_state_shares": {"O": 0.95, "Si": 0.0, "Hf": 0.05, "Al": 0.0, "Po": 0.0}, "lowest_empty_state_shares": {"O": 0.45, "Si": 0.01, "Hf": 0.02, "Al": 0.02, "Po": 0.5}, "threshold_shift_V": -1.064, "largest_force_left_eV_per_angstrom": 0.096, "dopants": {"Al": {"effective_coordination_number": 4.34, "oxygen_bond_angstrom": 1.826, "share_of_its_oxygens_on_Si": 0.33, "share_of_its_oxygens_on_Hf": 0.57}, "Po": {"effective_coordination_number": 3.16, "oxygen_bond_angstrom": 2.049, "share_of_its_oxygens_on_Si": 0.0, "share_of_its_oxygens_on_Hf": 0.33}}, "Si_O_Si_bridges": 42, "oxygens_on_one_Si": 12, "O_O_bonds": 0}, "structure_from_the_learned_potentials": {"cell_angstrom": [10.5, 10.5, 29.0], "elements": "O Si O O Si Si O O O O O Si O Si O Si O O Si O O O O Si Si O Si O Si O Si O O O Si Si O O Si O O O Si O Si O Si Si Si O O O Si Si O O O Si O O O O O O O Si O O O O O O O O O Hf Hf O O O O O O O O Hf O O O O O O O Hf O O O O O O Hf Hf O O O O Hf O Hf Hf O O O Hf Hf O O O O Hf O O O Hf O Hf O O O Hf Hf Hf O Hf O Hf O Hf Hf Hf Hf O O Hf O O Al O O O Al Po Al Al O Al O O Po O Al O O O O", "tags": "100000110010011000101101101111001010101110010001001100001110001000001010212211122222122112221212211112211111122111121221112122222222221111221111111111111111111111111", "positions_angstrom": [[8.255, 9.466, 9.726], [5.124, 1.172, 6.314], [5.323, 3.706, 8.652], [8.865, 1.651, 6.016], [7.66, 2.62, 6.535], [10.136, 1.412, 6.987], [6.736, 9.986, 14.47], [3.816, 0.396, 10.537], [8.237, 4.099, 6.283], [4.528, 6.225, 8.658], [10.131, 6.105, 12.235], [8.641, 9.618, 8.143], [7.549, 8.554, 5.292], [0.577, 10.273, 11.351], [1.445, 0.141, 12.676], [0.167, 6.698, 8.678], [8.772, 8.165, 7.441], [3.753, 8.69, 9.119], [2.92, 10.011, 9.497], [9.89, 0.076, 7.865], [9.924, 3.812, 10.427], [5.149, 1.206, 12.809], [0.75, 8.021, 7.881], [9.681, 7.497, 11.531], [0.16, 7.274, 16.009], [2.434, 0.303, 8.177], [7.205, 8.65, 10.697], [8.062, 7.58, 11.583], [2.435, 3.579, 10.908], [3.287, 4.651, 10.076], [5.025, 7.752, 8.702], [9.002, 6.321, 5.473], [5.934, 1.919, 10.417], [10.246, 2.674, 8.015], [7.782, 0.611, 15.092], [6.013, 2.256, 8.848], [3.382, 4.104, 18.104], [3.163, 4.462, 7.254], [0.071, 2.497, 9.689], [7.328, 1.981, 14.323], [6.294, 9.502, 11.686], [3.552, 1.296, 5.933], [1.809, 5.321, 6.952], [10.167, 9.009, 11.918], [9.44, 5.14, 6.501], [1.423, 5.681, 8.505], [2.34, 0.419, 6.568], [10.274, 4.482, 11.921], [8.935, 7.883, 5.833], [7.305, 10.165, 7.419], [1.582, 9.595, 10.28], [3.174, 6.614, 13.778], [4.047, 4.688, 8.646], [1.264, 8.144, 6.332], [5.156, 1.198, 7.951], [0.493, 4.634, 6.232], [6.215, 7.793, 9.766], [4.618, 1.552, 11.303], [10.337, 1.074, 10.577], [9.471, 5.82, 7.979], [0.996, 1.225, 6.162], [10.416, 8.448, 5.429], [9.322, 3.755, 12.935], [2.024, 6.709, 6.086], [6.22, 2.295, 5.823], [6.49, 9.203, 6.371], [7.465, 2.416, 8.14], [5.609, 8.139, 7.226], [10.219, 7.257, 10.053], [2.268, 9.375, 6.045], [1.413, 4.194, 12.001], [5.518, 10.246, 5.636], [4.485, 5.036, 23.658], [0.664, 10.215, 17.676], [6.969, 10.284, 21.891], [8.444, 3.285, 23.277], [10.022, 6.716, 19.402], [2.814, 9.079, 19.052], [8.06, 6.956, 19.281], [1.719, 3.281, 21.892], [4.487, 8.533, 23.655], [6.966, 3.286, 21.895], [9.691, 3.293, 21.69], [4.487, 1.534, 23.655], [0.987, 8.326, 15.068], [5.854, 5.036, 22.185], [4.444, 10.287, 21.698], [1.708, 0.912, 15.435], [0.466, 5.668, 15.773], [1.719, 6.781, 21.894], [2.045, 1.529, 23.705], [9.739, 1.537, 23.644], [5.835, 1.537, 20.072], [0.606, 5.032, 22.177], [3.249, 8.985, 16.273], [7.299, 8.536, 23.706], [2.044, 5.029, 23.707], [0.41, 1.551, 20.063], [5.741, 4.854, 20.049], [4.121, 3.9, 14.492], [10.031, 10.371, 19.393], [0.609, 8.531, 22.174], [4.44, 6.787, 21.699], [8.139, 3.113, 19.418], [0.171, 8.524, 19.98], [9.503, 2.946, 15.481], [0.019, 1.399, 16.396], [5.384, 10.452, 18.104], [7.26, 6.741, 15.742], [0.609, 1.531, 22.174], [7.3, 1.534, 23.705], [8.24, 5.019, 15.392], [4.189, 9.303, 14.082], [6.822, 8.416, 18.615], [5.195, 10.183, 16.139], [2.045, 8.533, 23.705], [9.277, 1.426, 18.084], [6.968, 6.784, 21.895], [1.722, 10.282, 21.889], [4.498, 3.145, 19.503], [6.033, 3.146, 18.005], [6.415, 4.022, 13.626], [9.738, 5.037, 23.651], [10.122, 3.256, 19.292], [9.739, 8.533, 23.646], [8.445, 6.783, 23.278], [4.439, 3.29, 21.7], [9.692, 6.786, 21.69], [7.297, 5.034, 23.708], [3.19, 3.28, 23.284], [8.445, 10.283, 23.275], [5.856, 1.534, 22.184], [9.695, 10.285, 21.69], [3.191, 10.281, 23.281], [3.28, 1.601, 19.503], [7.164, 1.454, 18.489], [3.444, 6.334, 16.442], [7.133, 4.788, 18.689], [3.191, 6.781, 23.284], [5.857, 8.535, 22.183], [4.117, 10.323, 19.684], [8.035, 9.954, 19.054], [0.415, 5.028, 20.014], [2.086, 9.874, 14.387], [3.622, 2.775, 11.674], [5.578, 8.658, 20.038], [5.581, 9.986, 13.149], [1.693, 2.644, 9.824], [0.552, 3.289, 17.402], [7.117, 0.726, 16.572], [9.791, 4.449, 16.396], [2.691, 4.501, 16.285], [8.219, 3.592, 14.25], [3.863, 7.507, 15.155], [9.332, 0.286, 15.175], [5.497, 2.521, 14.226], [9.072, 7.57, 15.983], [5.577, 6.811, 14.532], [4.747, 5.4, 13.194], [9.226, 5.03, 18.028], [1.906, 8.905, 17.622], [6.471, 6.085, 17.363], [6.33, 8.475, 16.622], [4.789, 1.423, 15.4], [0.708, 7.493, 17.58]]}, "structure_after_r2SCAN": {"cell_angstrom": [10.5, 10.5, 29.0], "elements": "O Si O O Si Si O O O O O Si O Si O Si O O Si O O O O Si Si O Si O Si O Si O O O Si Si O O Si O O O Si O Si O Si Si Si O O O Si Si O O O Si O O O O O O O Si O O O O O O O O O Hf Hf O O O O O O O O Hf O O O O O O O Hf O O O O O O Hf Hf O O O O Hf O Hf Hf O O O Hf Hf O O O O Hf O O O Hf O Hf O O O Hf Hf Hf O Hf O Hf O Hf Hf Hf Hf O O Hf O O Al O O O Al Po Al Al O Al O O Po O Al O O O O", "tags": "100000110010011000101101101111001010101110010001001100001110001000001010212211122222122112221212211112211111122111121221112122222222221111221111111111111111111111111", "positions_angstrom": [[8.281, 9.462, 9.722], [5.124, 1.172, 6.314], [5.323, 3.706, 8.652], [8.865, 1.651, 6.016], [7.66, 2.62, 6.535], [10.136, 1.412, 6.987], [6.902, 9.997, 14.452], [3.831, 0.386, 10.545], [8.237, 4.099, 6.283], [4.528, 6.225, 8.658], [10.149, 6.097, 12.232], [8.641, 9.618, 8.143], [7.549, 8.554, 5.292], [0.603, 10.265, 11.37], [1.499, 0.109, 12.68], [0.167, 6.698, 8.678], [8.772, 8.165, 7.441], [3.753, 8.69, 9.119], [2.925, 10.013, 9.502], [9.89, 0.076, 7.865], [9.954, 3.803, 10.441], [5.226, 1.212, 12.813], [0.75, 8.021, 7.881], [9.695, 7.49, 11.533], [0.363, 7.274, 16.026], [2.434, 0.303, 8.177], [7.23, 8.65, 10.689], [8.074, 7.563, 11.568], [2.466, 3.557, 10.907], [3.298, 4.641, 10.074], [5.025, 7.752, 8.702], [9.002, 6.321, 5.473], [5.951, 1.9, 10.409], [10.246, 2.674, 8.015], [7.956, 0.613, 15.083], [6.013, 2.256, 8.848], [3.649, 4.164, 18.174], [3.163, 4.462, 7.254], [0.089, 2.486, 9.698], [7.477, 1.974, 14.318], [6.362, 9.546, 11.672], [3.552, 1.296, 5.933], [1.809, 5.321, 6.952], [10.178, 9.002, 11.918], [9.44, 5.14, 6.501], [1.423, 5.681, 8.505], [2.34, 0.419, 6.568], [10.325, 4.472, 11.935], [8.935, 7.883, 5.833], [7.305, 10.165, 7.419], [1.588, 9.591, 10.278], [3.328, 6.576, 13.807], [4.047, 4.688, 8.646], [1.264, 8.144, 6.332], [5.156, 1.198, 7.951], [0.493, 4.634, 6.232], [6.214, 7.814, 9.766], [4.651, 1.529, 11.318], [10.356, 1.07, 10.593], [9.471, 5.82, 7.979], [0.996, 1.225, 6.162], [10.416, 8.448, 5.429], [9.433, 3.729, 12.983], [2.024, 6.709, 6.086], [6.22, 2.295, 5.823], [6.49, 9.203, 6.371], [7.465, 2.416, 8.14], [5.609, 8.139, 7.226], [10.223, 7.254, 10.051], [2.268, 9.375, 6.045], [1.46, 4.2, 11.99], [5.518, 10.246, 5.636], [4.809, 5.042, 23.673], [0.889, 10.216, 17.689], [7.294, 10.291, 21.905], [8.769, 3.291, 23.292], [10.302, 6.736, 19.461], [3.097, 9.092, 19.04], [8.365, 7.005, 19.302], [2.044, 3.288, 21.906], [4.812, 8.54, 23.67], [7.291, 3.292, 21.91], [10.016, 3.3, 21.705], [4.812, 1.541, 23.67], [1.18, 8.305, 15.052], [6.179, 5.042, 22.2], [4.769, 10.293, 21.713], [1.882, 0.92, 15.419], [0.658, 5.665, 15.79], [2.044, 6.788, 21.909], [2.369, 1.536, 23.72], [10.064, 1.543, 23.658], [6.126, 1.549, 20.081], [0.93, 5.038, 22.192], [3.427, 9.0, 16.269], [7.623, 8.542, 23.721], [2.368, 5.036, 23.722], [0.678, 1.556, 20.068], [6.059, 4.854, 20.064], [4.247, 3.875, 14.503], [10.28, 10.369, 19.435], [0.934, 8.537, 22.189], [4.765, 6.793, 21.714], [8.399, 3.118, 19.443], [0.479, 8.542, 19.99], [9.615, 2.939, 15.555], [0.209, 1.396, 16.416], [5.641, 10.462, 18.126], [7.446, 6.784, 15.75], [0.934, 1.537, 22.188], [7.624, 1.54, 23.72], [8.401, 5.033, 15.434], [4.324, 9.282, 14.054], [7.081, 8.401, 18.612], [5.382, 10.185, 16.188], [2.369, 8.539, 23.72], [9.526, 1.435, 18.116], [7.293, 6.791, 21.91], [2.046, 10.288, 21.903], [4.783, 3.152, 19.547], [6.299, 3.16, 17.994], [6.558, 4.025, 13.678], [10.062, 5.043, 23.666], [10.381, 3.264, 19.334], [10.064, 8.54, 23.661], [8.77, 6.789, 23.293], [4.764, 3.296, 21.715], [10.017, 6.792, 21.704], [7.622, 5.041, 23.723], [3.514, 3.287, 23.299], [8.77, 10.289, 23.29], [6.181, 1.54, 22.198], [10.02, 10.292, 21.704], [3.516, 10.287, 23.296], [3.578, 1.605, 19.494], [7.427, 1.456, 18.495], [3.636, 6.343, 16.481], [7.397, 4.776, 18.674], [3.516, 6.787, 23.299], [6.182, 8.541, 22.198], [4.391, 10.321, 19.718], [8.294, 9.953, 19.049], [0.698, 5.028, 20.021], [2.244, 9.878, 14.382], [3.655, 2.755, 11.667], [5.873, 8.666, 20.046], [5.705, 10.006, 13.17], [1.712, 2.628, 9.824], [0.81, 3.298, 17.373], [7.329, 0.738, 16.571], [9.976, 4.454, 16.418], [2.886, 4.515, 16.397], [8.342, 3.592, 14.314], [4.011, 7.502, 15.168], [9.513, 0.301, 15.163], [5.638, 2.516, 14.244], [9.277, 7.58, 15.992], [5.748, 6.787, 14.553], [4.882, 5.378, 13.254], [9.477, 5.023, 18.058], [2.131, 8.917, 17.652], [6.738, 6.19, 17.433], [6.547, 8.511, 16.603], [4.958, 1.408, 15.418], [0.94, 7.503, 17.581]]}, "run_times": ["melt and quench of 2 cells with the learned potential PET-MAD, 64 runs (165 atoms): 3,810 to 7,407 s each on 4 vCPUs (AMD EPYC).", "r²SCAN relaxation, 127 runs (165 atoms): 298 to 1,766 s each on 16 vCPUs (AMD EPYC, Intel Xeon).", "HSE06 single point, 4 runs (165 atoms): 636 to 881 s each on 16 vCPUs (AMD EPYC, Intel Xeon)."]}